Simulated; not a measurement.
{"material": "Hf on CdS(000-1)", "family": "semiconductors under one contact", "design": {"semiconductor": "CdS", "face": "(000-1)", "contact": "Hf"}, "name": "Hf on CdS(000-1)", "semiconductor": "CdS", "semiconductor_face": "(000-1)", "contact": "Hf", "contact_structure": "hcp", "contact_space_group": "P6_3/mmc", "spin": "none, so any magnetic order is left out", "terminating_element": null, "segregated_element": null, "method": "Periodic cells of alternating semiconductor and contact, each with two interfaces and its own orientation of the contact, which takes the strain. The learned potential PET-MAD chose each cell's endings and arrangement. Our DFT code then relaxed all but the semiconductor's middle in r²SCAN (PAW, 480 eV). A barrier joins r²SCAN's Fermi level to the bulk's HSE06 band edges through the electrostatic potential in that middle, with spin–orbit coupling in the valence edge. It is the named face's, and the interface energy is the mean of that face's and the opposite one's. The interface energy is against the bulk semiconductor and the strained contact, whose strain energy is the learned potential's, at the chemical potentials given, which are in the middle of any range that is left free, and against the pure element for any added atoms. That with no reservoir has each cell at the potentials that favour it least, of those that the two crystals allow. A relaxation has settled once its forces are under 0.12 eV/Å and the next step promises under 0.03 eV, or once they are under 0.35 eV/Å and two steps have gained under 0.03 eV.", "check_against_measurements": {"summary": "The calculated electron barriers were compared with 84 published values, for cleanly laid metals and a few silicides on 16 semiconductors, and their difference between two semiconductors under one contact was 0.42 eV off (root mean square), or 0.38 eV without two partly finished cases. Diamond, SiC, GaN and ZnO were then set aside, as their barriers had been 0.6 to 1.2 eV off in separate checks of changing the contact, and on the other eleven it was 0.30 eV off, against 0.58 eV for predicting none, with barriers that were 0.16 eV too low on average, and nearly 0.4 eV on ZnS, ZnTe and CdTe. The difference between two contacts on one III–V crystal was worse than predicting none, and so was that between two nitrides or other such compounds on Si or Ge. On Ge, counting a later comparison, six of the seven contacts that were calculated under 0.35 eV measure 0.49 to 0.60. The ordered alloys, InAs, GaSb, AlSb, AlP, BP, BAs, BeTe, CdSe, the polar faces of CdS, compound contacts on any of these but Si and Ge, hole barriers, interface energies and the effect of changing the face are unchecked.", "properties": {"electron barrier": {"bar": "missed, with an error in a change of 0.42 eV, against a bar of 0.40 and 1.50 for predicting no change, once two partly finished cases are counted", "least_change_taken_as_resolved": "0.45 eV"}}, "failed": {"a barrier's change between two contacts on one III–V crystal": "an error in a change of 0.22 eV, against a bar of 0.40 and 0.17 for predicting no change", "a barrier's change between two nitrides or other such compounds on Si or Ge": "an error in a change of 0.36 eV, against a bar of 0.40 and 0.26 for predicting no change"}}, "notes": ["on this polar face the barrier is rough, as the potential's slope in the semiconductor's middle is followed in a straight line to the face", "every interface is clean and at 0 K; the search lets the outer 3 to 4 Å of each crystal mix, which for a reactive metal can take up most or all of the contact, as that may be only 11 Å thick", "the search is short and can miss the lowest arrangement, and the barriers have no image lowering or band bending", "the k-mesh is shifted to leave out the zone's centre, so states at a band's very edge aren't sampled; a negative barrier means that the Fermi level lies in the band, and its size is rough", "VASP supplied the band edges' small steps from the k-mesh to the true extrema, and the spin–orbit shift", "the search could add or remove outer atoms, so the element that meets the contact needn't be the one that usually ends this face"], "caution": "Some of these results are doubtful; see the notes after them.", "electron_barrier_eV": 0.04, "hole_barrier_eV": 2.12, "hse06_band_gap_eV": 2.16, "interface_energy_J_per_m2": -1.29, "interface_energy_with_no_reservoir_J_per_m2": -0.53, "values_are": "means over the cells", "cells_without_a_result": 0, "barrier_standard_error_eV": 0.1, "barrier_standard_error_is": "from the 0.14 eV by which such a contact's cells usually scatter", "chemical_potentials_against_the_elements_eV": {"Cd": -0.81, "S": -0.81, "Hf": 0.0}, "cells": [{"contact_face": "(0001)", "contact_strains_percent": [-1.5, -1.5], "area_angstrom2": 60.2, "formula": "Cd28Hf48S36", "electron_barrier_eV": 0.13, "hole_barrier_eV": 2.03, "interface_energy_J_per_m2": -1.32, "rough_electron_barrier_at_the_opposite_face_eV": 0.63, "k_mesh": [4, 4, 1], "largest_force_eV_per_angstrom": 0.092, "relaxation_settled": true, "thickest_mixed_layer_angstrom": 1.4, "contact_atoms": 48, "contact_atoms_over_3.6_angstrom_from_the_semiconductors": 30, "structure_from_the_learned_potential": {"lattice_angstrom": [[8.341, 0.0, 0.0], [4.17, 7.223, 0.0], [-1.99, -0.61, 42.444]], "species": ["Hf", "Hf", "Hf", "Hf", "Hf", "Hf", "Hf", "Hf", "Hf", "Hf", "Hf", "Hf", "Hf", "Hf", "S", "S", "S", "S", "S", "S", "Cd", "Cd", "Cd", "Cd", "S", "S", "S", "S", "Cd", "Cd", "Cd", "Cd", "S", "S", "S", "S", "Cd", "Cd", "Cd", "Cd", "S", "S", "S", "S", "Cd", "Cd", "Cd", "Cd", "S", "S", "S", "S", "Cd", "Cd", "Cd", "Cd", "S", "S", "S", "S", "Cd", "Cd", "Cd", "Cd", "S", "S", "S", "S", "Cd", "Cd", "Cd", "Cd", "S", "S", "S", "S", "Hf", "Hf", "Hf", "Hf", "Hf", "Hf", "S", "S", "Hf", "Hf", "Hf", "Hf", "Hf", "Hf", "Hf", "Hf", "Hf", "Hf", "Hf", "Hf", "Hf", "Hf", "Hf", "Hf", "Hf", "Hf", "Hf", "Hf", "Hf", "Hf", "Hf", "Hf", "Hf", "Hf", "Hf", "Hf"], "cartesian_positions_angstrom": [[4.728, 3.099, -15.514], [10.672, 5.182, -15.508], [5.332, 6.216, -15.513], [4.13, 0.016, -15.481], [1.74, 2.086, -15.472], [7.704, 4.137, -15.474], [7.117, 1.051, -15.471], [2.972, 3.476, -13.045], [5.888, 4.509, -13.049], [11.876, 6.52, -13.041], [5.342, 1.362, -12.99], [8.859, 5.521, -12.986], [2.362, 0.396, -12.982], [8.3, 2.426, -12.939], [3.57, 1.813, -11.298], [9.58, 3.807, -11.31], [6.467, 2.845, -11.313], [7.025, 5.86, -11.298], [0.516, 0.632, -11.306], [10.128, 6.835, -11.296], [8.358, 7.226, -9.049], [10.411, 3.576, -8.839], [6.298, 3.629, -8.828], [8.329, 0.043, -8.818], [4.168, 4.822, -8.136], [2.132, 1.187, -8.039], [8.348, 4.858, -8.038], [6.231, 1.199, -8.035], [6.256, 1.204, -5.5], [8.341, 4.816, -5.5], [2.085, 1.204, -5.5], [4.17, 4.816, -5.5], [0.0, 0.0, -4.666], [10.426, 3.612, -4.666], [8.341, 7.223, -4.666], [6.256, 3.612, -4.666], [0.0, 0.0, -2.112], [10.426, 3.612, -2.112], [8.341, 7.223, -2.112], [6.256, 3.612, -2.112], [6.256, 1.204, -1.277], [8.341, 4.816, -1.277], [2.085, 1.204, -1.277], [4.17, 4.816, -1.277], [6.256, 1.204, 1.277], [8.341, 4.816, 1.277], [2.085, 1.204, 1.277], [4.17, 4.816, 1.277], [0.0, 0.0, 2.112], [10.426, 3.612, 2.112], [8.341, 7.223, 2.112], [6.256, 3.612, 2.112], [0.0, 0.0, 4.666], [10.426, 3.612, 4.666], [8.341, 7.223, 4.666], [6.256, 3.612, 4.666], [6.256, 1.204, 5.5], [8.341, 4.816, 5.5], [2.085, 1.204, 5.5], [4.17, 4.816, 5.5], [8.303, 4.825, 7.999], [4.194, 4.669, 8.013], [6.327, 1.278, 8.052], [1.964, 1.202, 8.074], [4.164, 0.072, 8.694], [4.119, 7.087, 8.881], [10.369, 3.62, 8.908], [6.319, 3.637, 9.054], [4.426, -0.016, 11.133], [3.842, 6.007, 11.154], [9.795, 4.488, 11.258], [7.021, 3.931, 11.609], [6.202, 6.386, 12.17], [4.644, 2.727, 12.145], [7.158, 1.017, 12.347], [1.683, 2.146, 12.526], [10.138, 6.457, 13.636], [3.389, 4.084, 13.762], [3.423, 0.924, 13.816], [0.525, 0.095, 13.959], [6.133, 2.337, 14.18], [8.924, 3.452, 14.225], [5.329, 4.976, 14.958], [8.127, 5.951, 14.977], [8.021, 1.541, 16.58], [2.663, 2.462, 16.534], [3.318, 5.617, 16.588], [5.13, 0.497, 16.59], [6.312, 6.67, 16.645], [5.677, 3.49, 16.948], [8.738, 4.548, 16.982], [6.322, 1.796, 19.31], [9.285, 2.779, 19.296], [3.829, 3.889, 19.208], [9.906, 5.991, 19.255], [6.881, 4.949, 19.284], [4.521, 6.957, 19.204], [3.358, 0.805, 19.178], [5.703, 3.538, 21.836], [8.694, 4.556, 21.836], [3.338, 5.598, 21.797], [5.103, 0.433, 21.819], [6.309, 6.649, 21.805], [8.085, 1.455, 21.819], [2.738, 2.497, 21.8], [6.31, 1.816, 24.37], [9.285, 2.842, 24.359], [3.923, 3.874, 24.346], [9.892, 5.945, 24.353], [6.9, 4.915, 24.355], [4.529, 6.974, 24.355], [3.333, 0.776, 24.351]]}, "structure_relaxed_in_r2scan": {"lattice_angstrom": [[8.341, 0.0, 0.0], [4.17, 7.223, 0.0], [-2.01, -0.621, 42.497]], "species": ["Hf", "Hf", "Hf", "Hf", "Hf", "Hf", "Hf", "Hf", "Hf", "Hf", "Hf", "Hf", "Hf", "Hf", "S", "S", "S", "S", "S", "S", "Cd", "Cd", "Cd", "Cd", "S", "S", "S", "S", "Cd", "Cd", "Cd", "Cd", "S", "S", "S", "S", "Cd", "Cd", "Cd", "Cd", "S", "S", "S", "S", "Cd", "Cd", "Cd", "Cd", "S", "S", "S", "S", "Cd", "Cd", "Cd", "Cd", "S", "S", "S", "S", "Cd", "Cd", "Cd", "Cd", "S", "S", "S", "S", "Cd", "Cd", "Cd", "Cd", "S", "S", "S", "S", "Hf", "Hf", "Hf", "Hf", "Hf", "Hf", "S", "S", "Hf", "Hf", "Hf", "Hf", "Hf", "Hf", "Hf", "Hf", "Hf", "Hf", "Hf", "Hf", "Hf", "Hf", "Hf", "Hf", "Hf", "Hf", "Hf", "Hf", "Hf", "Hf", "Hf", "Hf", "Hf", "Hf", "Hf", "Hf"], "cartesian_positions_angstrom": [[4.734, 3.107, -15.504], [10.686, 5.189, -15.508], [5.345, 6.215, -15.511], [4.141, 0.017, -15.481], [1.746, 2.079, -15.489], [7.73, 4.139, -15.49], [7.127, 1.065, -15.49], [2.96, 3.45, -13.068], [5.921, 4.503, -13.07], [11.874, 6.545, -13.069], [5.336, 1.382, -13.001], [8.892, 5.517, -12.999], [2.359, 0.375, -12.999], [8.308, 2.426, -12.964], [3.57, 1.809, -11.292], [9.594, 3.793, -11.306], [6.475, 2.849, -11.31], [7.038, 5.849, -11.294], [0.514, 0.62, -11.309], [10.147, 6.831, -11.294], [8.344, 7.226, -9.098], [10.389, 3.582, -8.819], [6.302, 3.602, -8.812], [8.334, 0.053, -8.808], [4.167, 4.819, -8.123], [2.13, 1.188, -8.022], [8.335, 4.866, -8.022], [6.217, 1.181, -8.021], [6.256, 1.204, -5.5], [8.341, 4.816, -5.5], [2.085, 1.204, -5.5], [4.17, 4.816, -5.5], [0.0, 0.0, -4.666], [10.426, 3.612, -4.666], [8.341, 7.223, -4.666], [6.256, 3.612, -4.666], [0.0, 0.0, -2.112], [10.426, 3.612, -2.112], [8.341, 7.223, -2.112], [6.256, 3.612, -2.112], [6.256, 1.204, -1.277], [8.341, 4.816, -1.277], [2.085, 1.204, -1.277], [4.17, 4.816, -1.277], [6.256, 1.204, 1.277], [8.341, 4.816, 1.277], [2.085, 1.204, 1.277], [4.17, 4.816, 1.277], [0.0, 0.0, 2.112], [10.426, 3.612, 2.112], [8.341, 7.223, 2.112], [6.256, 3.612, 2.112], [0.0, 0.0, 4.666], [10.426, 3.612, 4.666], [8.341, 7.223, 4.666], [6.256, 3.612, 4.666], [6.256, 1.204, 5.5], [8.341, 4.816, 5.5], [2.085, 1.204, 5.5], [4.17, 4.816, 5.5], [8.327, 4.838, 8.0], [4.201, 4.694, 8.015], [6.327, 1.27, 8.057], [1.967, 1.198, 8.084], [4.166, 0.08, 8.708], [4.123, 7.097, 8.902], [10.382, 3.618, 8.897], [6.329, 3.646, 9.016], [4.449, -0.004, 11.164], [3.845, 5.957, 11.191], [9.786, 4.496, 11.258], [7.035, 3.936, 11.58], [6.22, 6.388, 12.193], [4.69, 2.782, 12.124], [7.194, 0.98, 12.394], [1.715, 2.172, 12.58], [10.1, 6.423, 13.63], [3.373, 4.058, 13.765], [3.411, 0.926, 13.899], [0.541, 0.055, 13.992], [6.11, 2.321, 14.181], [8.88, 3.461, 14.239], [5.295, 4.96, 15.009], [8.145, 5.944, 15.047], [8.039, 1.528, 16.665], [2.658, 2.45, 16.604], [3.291, 5.632, 16.638], [5.147, 0.516, 16.647], [6.329, 6.662, 16.681], [5.749, 3.498, 16.969], [8.764, 4.552, 17.022], [6.328, 1.787, 19.32], [9.283, 2.762, 19.305], [3.821, 3.877, 19.196], [9.909, 6.007, 19.268], [6.88, 4.955, 19.321], [4.526, 6.959, 19.229], [3.34, 0.795, 19.224], [5.698, 3.542, 21.877], [8.691, 4.571, 21.879], [3.333, 5.603, 21.841], [5.093, 0.439, 21.871], [6.3, 6.656, 21.852], [8.084, 1.449, 21.863], [2.734, 2.498, 21.852], [6.298, 1.812, 24.388], [9.274, 2.833, 24.375], [3.913, 3.87, 24.367], [9.881, 5.942, 24.371], [6.899, 4.912, 24.382], [4.513, 6.96, 24.384], [3.315, 0.779, 24.384]]}}, {"contact_face": "(0001)", "contact_strains_percent": [-0.4, -0.4], "area_angstrom2": 105.4, "formula": "Cd48Hf84S59", "electron_barrier_eV": -0.06, "hole_barrier_eV": 2.22, "interface_energy_J_per_m2": -1.27, "rough_electron_barrier_at_the_opposite_face_eV": 0.15, "k_mesh": [4, 4, 1], "largest_force_eV_per_angstrom": 0.026, "relaxation_settled": true, "thickest_mixed_layer_angstrom": 0.0, "contact_atoms": 84, "contact_atoms_over_3.6_angstrom_from_the_semiconductors": 60, "structure_from_the_learned_potential": {"lattice_angstrom": [[8.341, 7.223, 0.0], [-10.426, 3.612, 0.0], [-0.632, -3.076, 42.346]], "species": ["Hf", "Hf", "Hf", "Hf", "Hf", "Hf", "Hf", "Hf", "Hf", "Hf", "Hf", "Hf", "Hf", "Hf", "Hf", "Hf", "Hf", "Hf", "Hf", "Hf", "Hf", "Hf", "Hf", "Hf", "S", "S", "S", "S", "S", "S", "S", "S", "S", "Cd", "Cd", "Cd", "Cd", "Cd", "Cd", "Cd", "S", "S", "S", "S", "S", "S", "S", "Cd", "Cd", "Cd", "Cd", "Cd", "Cd", "Cd", "S", "S", "S", "S", "S", "S", "S", "Cd", "Cd", "Cd", "Cd", "Cd", "Cd", "Cd", "S", "S", "S", "S", "S", "S", "S", "Cd", "Cd", "Cd", "Cd", "Cd", "Cd", "Cd", "S", "S", "S", "S", "S", "S", "S", "Cd", "Cd", "Cd", "Cd", "Cd", "Cd", "Cd", "S", "S", "S", "S", "S", "S", "S", "Cd", "Cd", "Cd", "Cd", "Cd", "Cd", "Cd", "S", "S", "S", "S", "S", "S", "S", "Cd", "Cd", "Cd", "Cd", "Cd", "Cd", "S", "S", "S", "S", "S", "S", "S", "S", "Hf", "Hf", "Hf", "Hf", "Hf", "Hf", "Hf", "Hf", "Hf", "Hf", "Hf", "Hf", "Hf", "Hf", "Hf", "Hf", "Hf", "Hf", "Hf", "Hf", "Hf", "Hf", "Hf", "Hf", "Hf", "Hf", "Hf", "Hf", "Hf", "Hf", "Hf", "Hf", "Hf", "Hf", "Hf", "Hf", "Hf", "Hf", "Hf", "Hf", "Hf", "Hf", "Hf", "Hf", "Hf", "Hf", "Hf", "Hf", "Hf", "Hf", "Hf", "Hf", "Hf", "Hf", "Hf", "Hf", "Hf", "Hf", "Hf", "Hf"], "cartesian_positions_angstrom": [[-2.767, 9.706, -15.575], [-4.895, 3.592, -15.574], [-3.772, 6.618, -15.568], [1.458, 4.81, -15.569], [-1.726, 4.266, -15.564], [-0.711, 7.218, -15.563], [4.521, 5.434, -15.542], [-2.758, 1.207, -15.544], [2.455, 7.851, -15.539], [0.363, 1.813, -15.518], [-6.943, 6.04, -15.519], [-7.969, 3.03, -15.518], [-4.104, 8.44, -13.154], [-3.144, 3.062, -13.146], [1.032, 6.59, -13.14], [-5.151, 5.387, -13.134], [-1.089, 9.018, -13.129], [0.022, 3.686, -13.126], [-1.048, 0.64, -13.048], [-6.256, 2.392, -13.044], [3.171, 4.23, -13.046], [4.185, 7.235, -13.028], [-8.327, 4.83, -12.994], [-2.074, 6.032, -12.748], [5.964, 6.52, -11.364], [-4.438, 1.908, -11.356], [2.678, 6.048, -11.356], [-6.502, 4.258, -11.36], [1.677, 3.088, -11.359], [-9.74, 3.531, -11.36], [-4.085, 6.735, -11.292], [-1.683, 3.936, -11.288], [-0.465, 7.412, -11.284], [4.176, 7.232, -9.207], [-0.004, 0.024, -8.841], [-6.257, 3.602, -8.845], [2.116, 3.616, -8.838], [-4.198, 7.217, -8.741], [-2.047, 3.596, -8.737], [0.014, 7.265, -8.736], [-2.114, 1.174, -8.101], [2.141, 8.422, -8.1], [4.165, 4.873, -8.101], [-4.159, 4.783, -8.048], [-2.114, 8.45, -8.048], [0.042, 4.844, -8.047], [-8.333, 4.82, -8.032], [-8.341, 4.816, -5.5], [4.17, 4.816, -5.5], [-4.17, 4.816, -5.5], [-2.085, 8.427, -5.5], [-2.085, 1.204, -5.5], [0.0, 4.816, -5.5], [2.085, 8.427, -5.5], [-6.256, 3.612, -4.666], [-4.17, 7.223, -4.666], [-2.085, 3.612, -4.666], [0.0, 7.223, -4.666], [0.0, 0.0, -4.666], [2.085, 3.612, -4.666], [4.17, 7.223, -4.666], [-6.256, 3.612, -2.112], [-4.17, 7.223, -2.112], [-2.085, 3.612, -2.112], [0.0, 7.223, -2.112], [0.0, 0.0, -2.112], [2.085, 3.612, -2.112], [4.17, 7.223, -2.112], [-8.341, 4.816, -1.277], [4.17, 4.816, -1.277], [-4.17, 4.816, -1.277], [-2.085, 8.427, -1.277], [-2.085, 1.204, -1.277], [0.0, 4.816, -1.277], [2.085, 8.427, -1.277], [-8.341, 4.816, 1.277], [4.17, 4.816, 1.277], [-4.17, 4.816, 1.277], [-2.085, 8.427, 1.277], [-2.085, 1.204, 1.277], [0.0, 4.816, 1.277], [2.085, 8.427, 1.277], [-6.256, 3.612, 2.112], [-4.17, 7.223, 2.112], [-2.085, 3.612, 2.112], [0.0, 7.223, 2.112], [0.0, 0.0, 2.112], [2.085, 3.612, 2.112], [4.17, 7.223, 2.112], [-6.256, 3.612, 4.666], [-4.17, 7.223, 4.666], [-2.085, 3.612, 4.666], [0.0, 7.223, 4.666], [0.0, 0.0, 4.666], [2.085, 3.612, 4.666], [4.17, 7.223, 4.666], [-8.341, 4.816, 5.5], [4.17, 4.816, 5.5], [-4.17, 4.816, 5.5], [-2.085, 8.427, 5.5], [-2.085, 1.204, 5.5], [0.0, 4.816, 5.5], [2.085, 8.427, 5.5], [-2.255, 1.37, 7.961], [-4.146, 4.613, 7.991], [-1.914, 8.316, 8.015], [-0.083, 4.682, 8.024], [-8.239, 4.878, 8.03], [2.004, 8.401, 8.088], [4.062, 4.985, 8.098], [-4.195, 7.209, 8.423], [8.312, 7.231, 8.447], [-2.109, 3.613, 9.045], [0.022, 7.043, 9.058], [2.098, 3.608, 9.06], [-6.272, 3.617, 9.067], [4.134, 7.389, 9.078], [-3.522, 6.642, 10.637], [-0.572, 0.507, 10.706], [0.073, 5.976, 11.469], [4.085, 8.468, 11.481], [2.164, 3.264, 11.58], [-6.227, 3.922, 11.602], [-0.896, 2.495, 12.285], [-3.097, 4.745, 12.325], [-2.002, 7.79, 12.328], [-9.085, 3.686, 12.343], [1.217, 8.444, 12.362], [6.242, 6.565, 12.369], [-5.343, 7.066, 12.405], [3.11, 5.945, 12.417], [-2.742, 2.892, 13.958], [-0.609, 9.019, 14.023], [-0.589, 0.585, 14.027], [-3.79, 8.348, 14.044], [0.442, 3.639, 14.058], [-1.675, 5.958, 14.063], [-4.829, 5.29, 14.102], [1.415, 6.592, 14.135], [-7.859, 4.854, 14.132], [-5.772, 2.331, 14.143], [4.563, 7.159, 14.148], [3.483, 4.172, 14.17], [-2.369, 9.592, 16.491], [-1.332, 4.144, 16.505], [-2.349, 1.158, 16.528], [0.779, 1.771, 16.526], [-3.405, 6.573, 16.533], [-7.575, 2.97, 16.541], [-0.311, 7.194, 16.554], [4.95, 5.367, 16.578], [-4.407, 3.545, 16.58], [2.838, 7.763, 16.604], [1.787, 4.781, 16.612], [-6.501, 5.978, 16.624], [-5.839, 2.373, 19.151], [-1.66, 5.96, 19.128], [-4.781, 5.371, 19.155], [-7.924, 4.77, 19.151], [-0.619, 0.547, 19.125], [-0.625, 8.986, 19.13], [-3.737, 8.378, 19.134], [3.549, 4.176, 19.168], [0.414, 3.557, 19.138], [-2.698, 2.955, 19.136], [4.597, 7.183, 19.154], [1.452, 6.581, 19.161], [-7.568, 2.955, 21.683], [-3.394, 6.573, 21.672], [-6.522, 5.969, 21.691], [0.769, 1.758, 21.674], [-2.349, 1.154, 21.678], [-2.351, 9.588, 21.673], [4.945, 5.37, 21.682], [1.812, 4.763, 21.69], [-1.311, 4.169, 21.675], [-4.439, 3.562, 21.684], [2.862, 7.778, 21.683], [-0.277, 7.179, 21.682], [-5.835, 2.359, 24.215], [-1.656, 5.973, 24.212], [-4.784, 5.374, 24.215], [-7.903, 4.76, 24.205], [-0.612, 0.548, 24.214], [-0.618, 8.979, 24.234], [-3.742, 8.392, 24.201], [3.554, 4.166, 24.227], [0.428, 3.557, 24.214], [-2.7, 2.959, 24.233], [4.593, 7.174, 24.215], [1.456, 6.565, 24.206]]}, "structure_relaxed_in_r2scan": {"lattice_angstrom": [[8.341, 7.223, 0.0], [-10.426, 3.612, 0.0], [-0.636, -3.074, 42.345]], "species": ["Hf", "Hf", "Hf", "Hf", "Hf", "Hf", "Hf", "Hf", "Hf", "Hf", "Hf", "Hf", "Hf", "Hf", "Hf", "Hf", "Hf", "Hf", "Hf", "Hf", "Hf", "Hf", "Hf", "Hf", "S", "S", "S", "S", "S", "S", "S", "S", "S", "Cd", "Cd", "Cd", "Cd", "Cd", "Cd", "Cd", "S", "S", "S", "S", "S", "S", "S", "Cd", "Cd", "Cd", "Cd", "Cd", "Cd", "Cd", "S", "S", "S", "S", "S", "S", "S", "Cd", "Cd", "Cd", "Cd", "Cd", "Cd", "Cd", "S", "S", "S", "S", "S", "S", "S", "Cd", "Cd", "Cd", "Cd", "Cd", "Cd", "Cd", "S", "S", "S", "S", "S", "S", "S", "Cd", "Cd", "Cd", "Cd", "Cd", "Cd", "Cd", "S", "S", "S", "S", "S", "S", "S", "Cd", "Cd", "Cd", "Cd", "Cd", "Cd", "Cd", "S", "S", "S", "S", "S", "S", "S", "Cd", "Cd", "Cd", "Cd", "Cd", "Cd", "S", "S", "S", "S", "S", "S", "S", "S", "Hf", "Hf", "Hf", "Hf", "Hf", "Hf", "Hf", "Hf", "Hf", "Hf", "Hf", "Hf", "Hf", "Hf", "Hf", "Hf", "Hf", "Hf", "Hf", "Hf", "Hf", "Hf", "Hf", "Hf", "Hf", "Hf", "Hf", "Hf", "Hf", "Hf", "Hf", "Hf", "Hf", "Hf", "Hf", "Hf", "Hf", "Hf", "Hf", "Hf", "Hf", "Hf", "Hf", "Hf", "Hf", "Hf", "Hf", "Hf", "Hf", "Hf", "Hf", "Hf", "Hf", "Hf", "Hf", "Hf", "Hf", "Hf", "Hf", "Hf"], "cartesian_positions_angstrom": [[-2.77, 9.663, -15.593], [-4.882, 3.592, -15.593], [-3.791, 6.612, -15.594], [1.438, 4.802, -15.593], [-1.72, 4.236, -15.596], [-0.708, 7.22, -15.594], [4.492, 5.426, -15.529], [-2.755, 1.168, -15.533], [2.478, 7.86, -15.535], [0.358, 1.778, -15.524], [-6.968, 6.038, -15.522], [-7.952, 3.022, -15.519], [-4.142, 8.422, -13.155], [-3.108, 3.05, -13.163], [1.026, 6.637, -13.163], [-5.166, 5.433, -13.14], [-1.053, 9.013, -13.135], [-0.006, 3.659, -13.142], [-1.038, 0.589, -13.074], [-6.214, 2.434, -13.072], [3.114, 4.25, -13.071], [4.182, 7.239, -12.99], [-8.331, 4.831, -12.992], [-2.074, 6.031, -13.061], [5.966, 6.481, -11.334], [-4.395, 1.941, -11.337], [2.632, 6.073, -11.337], [-6.486, 4.293, -11.348], [1.639, 3.088, -11.349], [-9.72, 3.504, -11.347], [-4.02, 6.72, -11.326], [-1.697, 4.0, -11.33], [-0.506, 7.372, -11.327], [4.175, 7.229, -9.213], [-0.004, 0.007, -8.841], [-6.25, 3.61, -8.843], [2.095, 3.62, -8.838], [-4.192, 7.222, -8.801], [-2.063, 3.598, -8.805], [0.013, 7.254, -8.802], [-2.113, 1.18, -8.089], [2.132, 8.422, -8.089], [4.164, 4.862, -8.088], [-4.157, 4.793, -8.029], [-2.109, 8.438, -8.029], [0.023, 4.843, -8.029], [-8.337, 4.82, -8.014], [-8.341, 4.816, -5.5], [4.17, 4.816, -5.5], [-4.17, 4.816, -5.5], [-2.085, 8.427, -5.5], [-2.085, 1.204, -5.5], [0.0, 4.816, -5.5], [2.085, 8.427, -5.5], [-6.256, 3.612, -4.666], [-4.17, 7.223, -4.666], [-2.085, 3.612, -4.666], [0.0, 7.223, -4.666], [0.0, 0.0, -4.666], [2.085, 3.612, -4.666], [4.17, 7.223, -4.666], [-6.256, 3.612, -2.112], [-4.17, 7.223, -2.112], [-2.085, 3.612, -2.112], [0.0, 7.223, -2.112], [0.0, 0.0, -2.112], [2.085, 3.612, -2.112], [4.17, 7.223, -2.112], [-8.341, 4.816, -1.277], [4.17, 4.816, -1.277], [-4.17, 4.816, -1.277], [-2.085, 8.427, -1.277], [-2.085, 1.204, -1.277], [0.0, 4.816, -1.277], [2.085, 8.427, -1.277], [-8.341, 4.816, 1.277], [4.17, 4.816, 1.277], [-4.17, 4.816, 1.277], [-2.085, 8.427, 1.277], [-2.085, 1.204, 1.277], [0.0, 4.816, 1.277], [2.085, 8.427, 1.277], [-6.256, 3.612, 2.112], [-4.17, 7.223, 2.112], [-2.085, 3.612, 2.112], [0.0, 7.223, 2.112], [0.0, 0.0, 2.112], [2.085, 3.612, 2.112], [4.17, 7.223, 2.112], [-6.256, 3.612, 4.666], [-4.17, 7.223, 4.666], [-2.085, 3.612, 4.666], [0.0, 7.223, 4.666], [0.0, 0.0, 4.666], [2.085, 3.612, 4.666], [4.17, 7.223, 4.666], [-8.341, 4.816, 5.5], [4.17, 4.816, 5.5], [-4.17, 4.816, 5.5], [-2.085, 8.427, 5.5], [-2.085, 1.204, 5.5], [0.0, 4.816, 5.5], [2.085, 8.427, 5.5], [-2.237, 1.362, 7.98], [-4.138, 4.631, 8.011], [-1.919, 8.336, 8.033], [-0.073, 4.707, 8.039], [-8.236, 4.888, 8.047], [2.017, 8.4, 8.113], [4.088, 4.976, 8.13], [-4.178, 7.208, 8.462], [8.317, 7.248, 8.473], [-2.099, 3.618, 9.044], [0.022, 7.066, 9.052], [2.097, 3.619, 9.054], [-6.261, 3.621, 9.055], [4.152, 7.379, 9.072], [-3.523, 6.677, 10.713], [-0.545, 0.494, 10.764], [0.081, 5.919, 11.502], [4.137, 8.502, 11.51], [2.124, 3.314, 11.613], [-6.19, 3.912, 11.626], [-0.906, 2.483, 12.34], [-3.107, 4.723, 12.351], [-1.952, 7.785, 12.355], [-9.078, 3.669, 12.386], [1.218, 8.429, 12.415], [6.238, 6.543, 12.368], [-5.366, 7.035, 12.431], [3.123, 5.936, 12.434], [-2.746, 2.904, 14.045], [-0.596, 9.014, 14.099], [-0.598, 0.576, 14.086], [-3.779, 8.342, 14.086], [0.437, 3.617, 14.136], [-1.678, 5.951, 14.109], [-4.824, 5.292, 14.161], [1.429, 6.57, 14.172], [-7.87, 4.845, 14.181], [-5.788, 2.349, 14.195], [4.57, 7.165, 14.17], [3.482, 4.165, 14.218], [-2.377, 9.574, 16.553], [-1.338, 4.136, 16.547], [-2.356, 1.157, 16.569], [0.771, 1.756, 16.576], [-3.403, 6.571, 16.582], [-7.569, 2.957, 16.589], [-0.301, 7.166, 16.582], [4.96, 5.359, 16.608], [-4.414, 3.544, 16.608], [2.846, 7.75, 16.617], [1.787, 4.763, 16.639], [-6.51, 5.956, 16.637], [-5.841, 2.375, 19.183], [-1.67, 5.973, 19.168], [-4.787, 5.38, 19.185], [-7.931, 4.777, 19.192], [-0.631, 0.555, 19.166], [-0.638, 8.989, 19.167], [-3.748, 8.387, 19.179], [3.546, 4.181, 19.192], [0.406, 3.568, 19.177], [-2.707, 2.964, 19.178], [4.592, 7.188, 19.18], [1.447, 6.588, 19.193], [-7.579, 2.943, 21.69], [-3.401, 6.562, 21.684], [-6.529, 5.969, 21.694], [0.756, 1.752, 21.681], [-2.359, 1.138, 21.691], [-2.354, 9.581, 21.686], [4.932, 5.362, 21.694], [1.808, 4.753, 21.694], [-1.313, 4.167, 21.688], [-4.456, 3.56, 21.692], [2.859, 7.773, 21.684], [-0.288, 7.177, 21.688], [-5.852, 2.367, 24.202], [-1.665, 5.994, 24.2], [-4.803, 5.389, 24.202], [-7.915, 4.771, 24.197], [-0.617, 0.553, 24.2], [-0.626, 8.99, 24.23], [-3.754, 8.401, 24.198], [3.543, 4.175, 24.224], [0.426, 3.573, 24.201], [-2.713, 2.972, 24.19], [4.58, 7.174, 24.203], [1.447, 6.578, 24.196]]}}], "notes_on_the_results": {"notes": ["in cells 1 and 2 the two interfaces together are rich in the semiconductor's anions, as the search could choose among a face's endings and add atoms; a real contact with fewer to draw on could have another barrier", "at electron barriers under 0.18 eV the Fermi level is inside r²SCAN's own conduction band, whose electrons may hold the barrier up", "a negative interface energy may mean that the two crystals gain by reacting, or may come from where a free chemical potential was put in its range. The barrier is that of the arrangements found, and another search could give a different one", "the search could add or remove atoms at the chemical potentials given, as if from a reservoir, and the interface energy includes what that gained; had the two crystals been their only source, with pure elements left over, the same cells would give −0.53 J/m², or less if those elements reacted in turn", "the calculated gap is 0.2 to 0.4 eV narrower than the measured one"]}, "run_times": ["structure search with the learned potential PET-MAD, 2 runs (112 to 191 atoms): 770 to 908 s each on 16 vCPUs (AMD EPYC).", "r²SCAN relaxation in our DFT code (112 atoms): 218 s on 16 vCPUs (AMD EPYC).", "r²SCAN single point in our DFT code (112 atoms): 1,074 s on 16 vCPUs (AMD EPYC).", "r²SCAN relaxation in our DFT code (191 atoms): 654 s on 60 vCPUs (AMD EPYC).", "r²SCAN single point in our DFT code (191 atoms): 593 s on 60 vCPUs (AMD EPYC)."]}